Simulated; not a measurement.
{"title": "ClF₃ breaking its Cl–F bond, on bare C54-TiSi₂(001)", "sort": "an etchant's dissociation", "process": "chemical etching, by neutral molecules or atoms in a vacuum, with no ions, light or solvent", "equation": "the surface + ClF₃(g) → ClF (near the surface, with no covalent bond to it) + F (on 1 Si and 1 Ti) + F (on 1 Ti)", "notation": "A star marks an atom that is bound to the rest of the solid, a dot a dangling bond, and (g) one molecule or atom in the gas.", "surface": "bare C54-TiSi₂(001).", "molecules": ["ClF₃, chlorine trifluoride"], "series": [{"series": "A molecule breaks one of its bonds on a bare surface (the surface: bare C54-TiSi₂(001))", "what_changes": "the etchant", "here": "ClF₃"}, {"series": "A molecule breaks one of its bonds on a bare surface (the etchant: ClF₃)", "what_changes": "the surface and its site", "here": "bare C54-TiSi₂(001)"}], "method": {"slab": "The slab was cut from the bulk crystal, with 4 atomic layers. The lowest 2 are held at the bulk's places. For this record DFT relaxed all but the 48 held atoms of the slab's 96 (Ti₃₂Si₆₄), in a periodic cell of 12.55 by 12.62 Å at 98° (1.57 nm²) that is 25 Å high.", "dft": "Plane-wave PAW DFT, with a cutoff of 570 eV (around which the plane waves fade out), a 3×3 mesh of k-points centred on Γ, Gaussian smearing of 0.2 eV and a dipole correction. Each gas is one molecule in a box, at the same cutoff. Structures were converged on r²SCAN+rVV10's own forces, to 0.03 eV/Å unless a doubt says otherwise, by our optimiser, in which a learned potential only chooses the next point. Each energy is then a single point with a search for lower electronic states, magnetic ones included. The values in rev-vdW-DF2 and RPBE are such single points on r²SCAN+rVV10's structures, and not those methods' own minima or saddles. RPBE has no dispersion term, so can put a state that dispersion binds, as it does a large adsorbed molecule, far too high.", "search": "Paths were searched with the potential PET-MAD (PET-MAD-S 1.6, learned from r²SCAN without spin), with D3(BJ) added. From 16 choices of reacting atoms it relaxed 80 poses with the bonds half made, tried to climb from 0 of them to saddles, and drove the bonds from 10 other starts, and found 10 paths, repeats included. The choices were of these sorts: with only F drawn to Si; with only F drawn to Ti; with F drawn to Si and Cl to Si; with F drawn to Ti and Cl to Si; with F drawn to Si and Cl to Ti. One of the lowest paths was then tried in DFT. A lower path, or another reaction altogether, may exist. Any barrier between the gas and the path's start wasn't searched for in DFT. Beside those counts, a second search from 20 new starts, with another learned potential, offered DFT no further path. The lowest product was sought from poses of the whole gas, and then by 862 relaxations in another learned potential, with the fragments set down at random sites or as in like cases' products. DFT relaxed 1 of the forms that those searches gave. The times that are listed leave out those searches' runs on the potentials.", "zero_point_terms": "They are harmonic, from the vibrations of 8 atoms at and around the reacting bonds, with all the others held.", "warnings": "The optimiser's points go through the program's interface for dynamics, which can warn of a trajectory's energy whenever the search jumps to an unrelated structure. A real change of electronic state at a given structure shows against its single point, and is then listed as a doubt."}, "known_errors": ["This sort of step hasn't been checked against measurements. Where 17 saddles from the same search were set against experiments, mostly for small molecules on silicon and metals, r²SCAN+rVV10's energy from the gas was off by 0.38 eV on average (70% of their mean size), and too low in 16. In a related check of 14 measured bonds of H, O, Cl and I atoms to metals, r²SCAN+rVV10 overbound by a mean 12% (28% in the four with a halogen), where RPBE erred by 5%.", "In a random 44 steps with a whole barrier, a harder search from another seed moved that by a mean 0.04 eV (3%), and lowered no highest saddle by over 0.05 eV, but in two it found only a barrier 0.3 or 0.5 eV (5 or 48%) higher. Of eight with a partial or stray path, it lowered one by 1.05 eV (75% of those barriers' mean). Of 11 with no barrier, it gave a saddle in one. ", "Energies are electronic ones, extrapolated to no smearing, with no zero-point, thermal or entropy terms and no spin–orbit coupling. They hold for this slab and coverage, and the slab's size wasn't varied for this case."], "doubts": ["Some of these results are doubtful; see the notes after them."], "reacting_bonds": {"mechanism_searched": "One Cl–F bond parts. The halves were drawn towards open atoms of the surface, but are free to end anywhere, or to part further.", "site_and_mechanism": "with only F drawn to Ti", "bonds_to_break": ["F98–Cl97"], "pairs_that_the_search_drew_together": ["Ti73–F98"]}, "outcome": "No barrier was found along this path. DFT followed it downhill to the reacted state. It starts 0.75 eV below the reactants apart, with the gas's nearest atom 3.2 Å from one of the surface's. The lowest product found with the same fragments as the path's end is ClF (near the surface, with no covalent bond to it) + 2 F (each on 1 Ti). A separate search gave no usable product with just one of the gas's bonds parted.", "values": [{"quantity": "barrier from the path's start to its end", "definition": "No saddle was found, in r²SCAN+rVV10. The other methods didn't test that.", "eV": {"r²SCAN+rVV10": 0.0}}, {"quantity": "reaction energy", "definition": "The energy of the path's end less that of the reactants apart. It's negative where the step releases energy. The product is the minimum in which this path ends, and may not be the lowest.", "eV": {"r²SCAN+rVV10": -7.84, "rev-vdW-DF2": -7.4, "RPBE": -6.81}, "agreement": "The slab's 2 methods with dispersion agree on the sign, and span 0.44 eV, or 6% of r²SCAN+rVV10's value. RPBE, without dispersion, has the same sign as r²SCAN+rVV10.", "zero_point_term_to_add_eV": {"r²SCAN+rVV10": 0.0}}, {"quantity": "reaction energy to the lowest product found", "definition": "The energy of splitting into the same fragments, to the lowest product of a separate search over sites and conformers, which a learned potential proposed and DFT relaxed. No path to that product was calculated. This case's series take this value. In it Cl97 is bonded to F100; F98 is bonded to Ti73; F99 is bonded to Ti77.", "eV": {"r²SCAN+rVV10": -8.3, "rev-vdW-DF2": -7.86, "RPBE": -7.26}, "agreement": "The slab's 2 methods with dispersion agree on the sign, and span 0.44 eV, or 5% of r²SCAN+rVV10's value. RPBE, without dispersion, has the same sign as r²SCAN+rVV10."}], "states": {"about": "All of these are r²SCAN+rVV10's, unless a key names another method. An atom's number is its place in the cell, and a bonded neighbour is any atom within about 1.3 times the sum of the covalent radii, which at a saddle can be a mere contact. Energies count from the surface before the step, with any arriving gas far away. Bader's charges are left out where their basins were doubtful, and on a slab with covalent bonds between like atoms, where their signs can mislead. Löwdin's are on another scale, and are too positive by the electrons that their orbitals miss, as their mean shows. Where a molecule has no bound empty level, its LUMO is a state of its box. A d band's centre is taken from 10 eV below the Fermi level to 5 eV above. The dipole is the whole cell's, and is positive where its positive end is on top.", "in_order": [{"state": "the surface before the step", "is": "a minimum", "bonded_neighbours_Å": {"Ti73": "8 Si at 2.51 to 2.86"}, "loewdin_charges_e": {"Ti73": 0.61, "mean of all atoms": 0.08}, "work_function_eV": 3.84, "d_band_centres_from_the_fermi_level_eV": {"Ti73": 0.67}, "dipole_e_Å": 0.05}, {"state": "the arriving gas", "is": "a molecule of ClF₃", "lengths_Å": {"F98–Cl97": 1.71}, "bonded_neighbours_Å": {"Cl97": "F99 1.61, F98 1.71, F100 1.71", "F98": "Cl97 1.71"}, "loewdin_charges_e": {"Cl97": 1.3, "F98": -0.4, "mean of all atoms": 0.07}, "homo_lumo_gap_eV": {"r²SCAN+rVV10": 3.45}}, {"state": "the path's start", "is": "no minimum, but the point from which DFT's free relaxation began, as the potential's search placed it", "energy_eV": -0.75, "lengths_Å": {"F98–Cl97": 1.91, "Ti73–F98": 3.21}, "other_bonds_since_the_reactants": "Si82–Si94, Si84–Si96 and Cl97–F99 parted"}, {"state": "the path's end", "is": "a minimum", "energy_eV": -7.84, "lengths_Å": {"F98–Cl97": 2.35, "Ti73–F98": 1.84}, "bonded_neighbours_Å": {"Ti73": "F98 1.84, 8 Si at 2.62 to 2.93", "Cl97": "F100 1.66", "F98": "Ti73 1.84"}, "loewdin_charges_e": {"Ti73": 0.81, "Cl97": 0.34, "F98": -0.46, "mean of all atoms": 0.07}, "work_function_eV": 4.45, "dipole_e_Å": -0.49, "other_bonds_since_the_reactants": "Ti78–F99 and Si86–F99 formed, and Si81–Si93 and Cl97–F99 parted"}]}, "structures": {"about": "Positions in Å of the reacting groups and the atoms that hold them, with the vacuum along +z. The minima and saddles are r²SCAN+rVV10's. The slab is periodic in its plane, so two bonded atoms may be printed a cell apart.", "the path's start": "Ti73 0.46 2.34 12.61; Ti78 -4.03 0.78 12.40; Si86 -1.28 0.16 12.39; Cl97 0.41 0.71 16.79; F98 0.57 2.35 15.82; F99 -1.17 1.49 17.94; F100 0.32 -0.81 17.64", "the path's end": "Ti73 0.43 2.40 12.57; Ti78 -3.97 0.76 12.47; Si86 -1.33 0.06 12.48; Cl97 1.32 0.75 15.79; F98 0.34 2.39 14.41; F99 -2.32 0.58 13.87; F100 2.04 -0.45 16.69"}, "notes_on_the_results": {"doubts": ["This four-layer slab takes a slight (2×1) distortion, which is calculated and not a measured one. This clean face is metastable. ", "By the path's start, Si82–Si94 and Si84–Si96 parted too. The search didn't ask for that, and the energies include it.", "By the path's end, Si81–Si93 and Cl97–F99 parted too. The search didn't ask for that, and the energies include it."]}, "run_times": ["search for the step's paths with the learned potential PET-MAD and D3(BJ) (100 atoms): 705 s on 16 vCPUs (AMD EPYC).", "starts for a second search with the learned potential PET-MAD and D3(BJ) (100 atoms): 257 s on 8 vCPUs (Intel Xeon).", "searches for saddles and their ends with a learned potential, and not DFT (100 atoms): 10 s on one shared H100.", "r²SCAN+rVV10 relaxation, with the learned potential PET-MAD choosing the steps, 2 runs (96 to 100 atoms): 211 to 377 s each on 16 vCPUs (AMD EPYC, Intel Xeon 6975P-C).", "r²SCAN+rVV10 single point, with a search for lower electronic states, 4 runs (96 to 100 atoms): 1,166 to 2,869 s each on 16 vCPUs (AMD EPYC, AMD EPYC 9755, Intel Xeon).", "r²SCAN+rVV10 relaxation of a molecule in the DFT code, with the learned potential PET-MAD choosing the steps (4 atoms): 16 s on 8 vCPUs (AMD EPYC).", "r²SCAN+rVV10 single point of a molecule in the DFT code, with a search for lower electronic states (4 atoms): 16 s on 8 vCPUs (AMD EPYC).", "r²SCAN+rVV10 search for saddles and their ends in the DFT code, with the learned potential PET-MAD choosing the steps (100 atoms): 3,157 s on 16 vCPUs (AMD EPYC).", "r²SCAN+rVV10 search for saddles and their ends in the DFT code, with the learned potential PET-MAD choosing the steps (100 atoms): 7,169 s on 32 vCPUs (Intel Xeon).", "r²SCAN+rVV10 single point, with a search for lower electronic states, 2 runs (100 atoms): 472 to 1,578 s each on 32 vCPUs (AMD EPYC, Intel Xeon).", "rev-vdW-DF2 single point, with a search for lower electronic states, 3 runs (96 to 100 atoms): 321 to 694 s each on 16 vCPUs (AMD EPYC, AMD EPYC 9755).", "RPBE single point, with a search for lower electronic states, 3 runs (96 to 100 atoms): 294 to 836 s each on 16 vCPUs (AMD EPYC, AMD EPYC 9755, Intel Xeon).", "rev-vdW-DF2 single point of a molecule in the DFT code, with a search for lower electronic states (4 atoms): 15 s on 8 vCPUs (AMD EPYC).", "RPBE single point of a molecule in the DFT code, with a search for lower electronic states (4 atoms): 6 s on 8 vCPUs (AMD EPYC).", "r²SCAN+rVV10 force constants by finite differences in the DFT code, 2 runs (96 to 100 atoms): 1,694 to 4,022 s each on 16 vCPUs (AMD EPYC 9755, Intel Xeon 6975P-C).", "r²SCAN+rVV10 force constants by finite differences in the DFT code (4 atoms): 137 s on 8 vCPUs (Intel Xeon)."]}